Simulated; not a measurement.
{"formula": "Ag3SnTe4", "space_group": "I-42m", "property": "optical response and colour of a metal", "method": {"name": "r²SCAN+rVV10", "program": "dft", "known_error": "In our tests on 21 metals, its reflectance near 633 nm missed the measured one by 4 percentage points in the median, but by 19 to 28 in copper, TiN and AuAl₂, and in an earlier test by 38 in VN."}, "notes": ["The spectrum is that of independent particles, without local fields or spin–orbit coupling. The free electrons' damping isn't calculated, but taken as 0.1 eV. The transitions between bands are smeared by 0.1 eV, and their lifetimes, which would smooth peaks and dips, are left out.", "A reflectance is a flat surface's at normal incidence, and the colour is that of its mirror reflection in daylight. They and ε are means over polarisations. The film is free-standing and has that mean ε, and the sunlight is AM1.5G. The sphere is far smaller than the wavelength, and a value for a range is a mean over photon energy. The dip is the lowest clear local minimum from 390 to 750 nm, and its place is only rough.", "r²SCAN+rVV10 puts the filled d bands of Ag too high, so any transitions from them begin too low, in a true metal by some tenths of an eV.", "The lowest plasmon is taken as the first energy at which ε₁ rises through zero with an ε₂ under 2, or under 5 if that zero is sharp. The strongest peak of energy loss can lie far higher. Over 8 eV ε₁ often grazes zero, so the plasmon can be many eV wide, and another zero could have counted. Its energy hasn't been tested against measurement."], "structure": {"cell": {"a": 6.314, "c": 12.888}, "sites": [["Ag", "2a", 0, 0, 0], ["Ag", "4d", 0, 0.5, 0.25], ["Sn", "2b", 0, 0, 0.5], ["Te", "8i", 0.2475, 0.2475, 0.1268]], "relaxed_in": "r²SCAN+rVV10", "starting_structure": "a calculated one from the Alexandria database"}, "values": {"unscreened_plasma_energy_of_free_electrons_eV": 2.78, "least_unscreened_plasma_energy_over_polarisations_eV": 2.72, "polarisation_of_plasmon_and_onset": "none, as they are those of the mean ε", "lowest_plasmon_eV": 13.18, "interband_onset_eV": null, "reflectance_percent": {"450 nm": 25, "550 nm": 20, "633 nm": 23, "650 nm": 25}, "permittivity_at_633_nm": {"ε1": 3.4, "ε2": 4.9}, "dip_in_reflectance": {"wavelength_nm": 560, "reflectance_percent": 19}, "interband_ε2": {"0.5 eV": 10, "0.75 eV": 10, "1 eV": 4.1, "1.25 eV": 3.3, "1.5 eV": 5.7, "2 eV": 4.5, "3 eV": 5.4, "5 eV": 8.3}, "colour_CIELAB": {"L*": 53, "a*": 5, "b*": -7, "C*": 9}, "sunlight_absorbed_by_an_opaque_piece_percent": 70, "daylight_through_a_10_nm_film_percent": 66, "width_of_hyperbolic_range_eV": 0.0, "absorption_of_a_small_sphere_in_water_um2_per_um3": {"400 to 700 nm": 11, "700 to 1350 nm": 11}, "mean_interband_ε2_from_800_to_2500_nm": 6.4}, "ground_state": {"method": "r²SCAN+rVV10", "program": "dft", "energy_above_hull_meV_per_atom": 45, "magnetic_order": "none"}, "notes_on_the_results": {"notes": ["The free electrons' plasma energy is 2.78 eV (2.8 across c and 2.7 along c). The mean ε₁ first rises through zero at 1.09 eV, but with an ε₂ of 4.0 that is too damped to count as a plasmon. With such a loss a zero counts only if its width is under a fifth of its energy, and this one's width is 0.35 eV. The lowest zero that is sharp, or has little loss, is the plasmon at 13.18 eV.", "Up to 8 eV, the mean ε₂ of the transitions between bands has local peaks of 6.7 at 1.7 eV and 10 at 4.2 eV. It is already over 1 at 0.3 eV, the lowest energy that is looked at, so no onset is given. A clear window, in which it stays under 1 just above the plasmon, is looked for only where the plasmon lies under 5 eV.", "At 633 nm, depending on the polarisation, it reflects 22% across c and 26% along c, a contrast of 5 points by the unrounded values.", "Between 0.5 and 5 eV, a small sphere of it in water absorbs with its most prominent peak at 1.00 eV, where its cross-section for each volume is 19 μm² per μm³ and ε is −2.9 + 5.3i for the polarisation that absorbs most. By 5 eV that cross-section has risen further, to 44. The sphere's plasmon needs ε₁ near −3.5 and a small ε₂.", "From 1.03 eV to 1.11 eV, ε₁ is negative for one polarisation and positive for another, and that is the widest of several such stretches. But to count as hyperbolic it has to be larger in size than ε₂ in both, and no such range is 0.05 eV wide. Within that stretch it comes nearest at 1.07 eV, where ε is −1.0 + 4.5i across c and 0.97 + 3.5i along c."]}, "run_times": {"this_property": ["r²SCAN+rVV10 single point with independent-particle optics (8 atoms, 245 k-points, 69 empty bands, k·p interpolation between the k-points): 20 min on 4 vCPUs (AMD EPYC)."]}}